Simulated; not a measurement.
{"series": "Guests put into the same voids of amorphous NbN, in which only the guest changes", "guest": "Y", "host": "amorphous NbN", "what": "One extra Y atom, put in turn into each cell's roomiest void and the roomiest that lies 4.5 Å or more from that, and the lowest way that was found out of the place in which it comes to rest. That can be the site of a host atom, which it has pushed away. These are single hops, often uphill or with neighbours moving too, and not a path across the film.", "method": "Plane-wave PAW DFT in our DFT code, in neutral cells at the host's own lattice, with a Gaussian smearing of 0.1 eV and no vibrational terms. r²SCAN relaxed the atoms to about 0.025 eV/Å, and ran climbing-image elastic bands to 0.06, at the one k-point (¼, ¼, ¼) and without the program's default test that a top has only one unstable direction. Its energies are single points with a search for lower electronic states, on a shifted 2×2×2 mesh, with a smooth cutoff centred on 510 eV, and are extrapolated to no smearing. PBEsol and RPBE have the same structures, scaled to the host's volume in that functional, with no relaxation or search of their own, so a very low barrier can come out negative. They start from r²SCAN's state, or for a foreign guest from V to Ni afresh, with a moment on it.", "search": "The learned potential PET-MAD-S 1.6 let the guest fall, up to six times, to any lower state that it found within 2 Å or behind a barrier under 0.3 eV. It then pulled it in up to 16 directions until it rested in a well 2 Å or more away, and relaxed up to six of those paths. r²SCAN ran up to four of the lowest. From r²SCAN's start, another learned potential then made bands to up to 32 points around the guest, and r²SCAN ran up to three of the lowest. Where r²SCAN met a lower start, both searches proposed again from there, for up to six rounds in all. r²SCAN's lowest band from the last start that moves the guest 1.8 Å or more is given, with any that ends in a well preferred. In 1 of the voids a like guest's result pointed to a much lower path or site, so its path, or its whole structure with this guest in its place, was tried too, with more rounds from any lower start. ", "definitions": "The solution energy is the cell's with the guest, less the host's and that of an atom of the guest's element. Where the host relaxed to a lower state once the guest was taken out, that state is the reference (host_settled_by_eV). The barrier is the path's top over its start, and the top over the element is the sum of those two. Any settling of the glass along the path counts in its top and end. An element's reference is its crystal, relaxed in each functional: hexagonal close-packed Y (μB an atom: 0.7 in r²SCAN, though the real metal is no magnet). A rate is (kT/h) exp(−barrier/kT), with that prefactor assumed, for a guest that is already at the start. It ignores the hop back, and so is no rate of diffusion. Neighbours lie within 0.45 Å of the sum of the two covalent radii. Charges and volumes are Bader's, and are null where the program warned of unstable basins at or beside the guest, and for Be, whose charges proved erratic. Moments are Hirshfeld's, and in a host that is otherwise no magnet a small one on the cell alone may be an artefact. atoms_near lists those within 3.6 Å of the guest, by their x, y and z from it in Å. band is at the one k-point, and gives each image's distance of the guest from its start in Å, and its energy in eV. Of the other bands, an unfinished one was usually stopped as too high, so its top is no saddle, and one to no well ends under 0.05 eV below its top. band's_warnings are the program's own codes. estimated_change_at_a_relaxed_volume_eV comes from the pressures and the bulk modulus, and isn't included in any value.", "lab_check": "This missed its check. It rests on three loose measurements of Cu's activation energy, with a mark of 25% on average. The last probably includes the energy of solution, and our mean top over the element is 58% under it. We found no value that we could use for amorphous Ta–N, Ta–Si–N, Ti–Si–N, W–N or a carbide. In 32 scored cases in metallic glasses the same barrier was on average 53% off, and too low in all. So these single hops' barriers and rates shouldn't be taken for those of long-range diffusion. No solution energy was checked.", "known_errors": "Sites differ, so in nitrides and carbides a case's mean solution energy has a standard error of about 0.24 eV (34% of its typical size), and its mean barrier one of 0.23 eV (18%). In other hosts those are 0.16 eV (26%) and 0.18 eV (16%). A missed path leaves a barrier too high, and a missed site leaves a solution energy too high and usually its barrier too low. A settling of the glass that no run exposed counts as binding, and leaves a solution energy too low. The later rounds of the search lowered the first round's top by over 0.1 eV in 161 of 791 voids. In 5% of hops the motion across the top is chiefly the host's, so the barrier of the guest's own step may differ. In 15 cases, a search twice as hard from another seed moved 90 solution energies by a mean of 0.24 eV (31% of their mean size): 22 down and 14 up by over 0.1 eV, and at worst by 2.0. It moved 88 barriers by a mean of 0.29 eV (22% of their mean size): 22 down and 24 up by over 0.1 eV, and at worst by 2.5. It moved those 15 cases' mean barriers by a mean of 0.16 eV (12% of their mean size). Going from the one k-point to the mesh moved 1309 barriers of voids and vacancies by a mean of 0.05 eV (5% of their mean size), and a 3×3×3 mesh then moved 16 voids' barriers by a mean of 0.02 eV (1% of their mean size). VASP's r²SCAN, on the same structures, differed from 23 barriers by a mean of 0.005 eV (0.5% of their mean size). The test of a top's order left 13 voids' barriers unchanged, 12 of them in metallic glasses. Three more, in trial cells of nitrides, gave no comparison, as the repeat found a lower start. No larger cell was tried.", "the_host": {"cells": "3 periodic cells with no surface, chosen from four or five for a low energy and no strong Bragg peak, though so small a cell can be partly ordered or demixed. Learned potentials quenched them from the melt (NEP89, under 1 GPa, at about 100 K/ps; PET-MAD-S 1.6 at about 200 K/ps), with springs to keep hot anions from pairing. The learned PET-MAD-S 1.6 annealed each briefly and kept whichever of 500 or more local disturbances, swaps of unlike atoms among them, lowered it, and r²SCAN relaxed it to about zero stress. Such a glass can still settle further, and a deposited film can be more porous, less pure or crystalline.", "atoms_in_a_cell": {"N": 56, "Nb": 56}, "in_r²SCAN_without_spin": {"density_g_cm3": 7.47, "one_cell's_rough_bulk_modulus_GPa": 240, "states_at_the_Fermi_level_per_eV_and_atom": 0.36, "mean_Bader_charges_e": {"N": -1.64, "Nb": 1.64}}}, "over_the_voids": {"solution_energy_eV": {"count": 6, "mean": {"r²SCAN": -1.2, "PBEsol": -1.55, "RPBE": -0.88}, "r²SCAN's_range": [-2.91, 0.53], "r²SCAN's_standard_error": 0.56, "methods'_agreement_beyond_0.05_eV": {"on_each_member's_sign": {"agree": 5, "disagree": 0, "too_close_to_tell": 1}, "on_each_pair's_order": {"agree": 14, "disagree": 0, "too_close_to_tell": 1}}}, "barrier_eV": {"count": 6, "mean": {"r²SCAN": 2.78, "PBEsol": 2.83, "RPBE": 2.49}, "r²SCAN's_range": [1.89, 4.11], "r²SCAN's_standard_error": 0.31, "methods'_agreement_beyond_0.05_eV": {"on_each_member's_sign": {"agree": 6, "disagree": 0}, "on_each_pair's_order": {"agree": 12, "disagree": 2, "too_close_to_tell": 1}}}, "top_over_the_element_eV": {"count": 6, "mean": {"r²SCAN": 1.58, "PBEsol": 1.28, "RPBE": 1.61}, "r²SCAN's_range": [-0.16, 2.84], "r²SCAN's_standard_error": 0.49, "methods'_agreement_beyond_0.05_eV": {"on_each_member's_sign": {"agree": 5, "disagree": 0, "too_close_to_tell": 1}, "on_each_pair's_order": {"agree": 14, "disagree": 0, "too_close_to_tell": 1}}}}, "voids": [{"cell": 1, "solution_energy_eV": {"r²SCAN": 0.32, "PBEsol": 0.03, "RPBE": 0.52}, "barrier_eV": {"r²SCAN": 1.89, "PBEsol": 1.92, "RPBE": 1.76}, "top_over_the_element_eV": {"r²SCAN": 2.21, "PBEsol": 1.94, "RPBE": 2.28}, "end_over_start_eV": {"r²SCAN": 1.4, "PBEsol": 1.35, "RPBE": 1.18}, "log10_of_the_hop's_rate_per_s": {"100 °C": {"r²SCAN": -12.6, "PBEsol": -13.0, "RPBE": -10.8, "spread": 2.2}, "400 °C": {"r²SCAN": -1.0, "PBEsol": -1.2, "RPBE": 0.0, "spread": 1.2}}, "in_r²SCAN": {"start's_distance_from_the_void_Å": 0.7, "at_the_start": {"neighbours": {"N": {"count": 6, "shortest_Å": 2.17, "mean_Å": 2.42}, "Nb": {"count": 11, "shortest_Å": 2.84, "mean_Å": 3.16}}, "charge_e": 1.63, "volume_Å³": 11.8, "moment_μB": 0.0, "atoms_near": "N 1.59 0.89 1.17; N -2.12 -0.02 -0.78; N -0.13 2.01 -1.03; N 0.39 -2.16 -0.75; N 0.00 -1.45 1.98; Nb 1.71 -2.09 0.88; Nb 0.06 0.73 2.82; Nb -1.90 2.18 0.46; Nb -1.48 -2.00 -1.60; Nb 3.01 0.24 -0.34; N -2.03 0.62 2.19; Nb -1.32 0.93 -2.61; Nb 1.33 -1.36 -2.44; Nb -2.92 -0.91 0.96; N -0.14 2.78 1.78; Nb 1.44 1.61 -2.54; Nb 1.60 2.97 0.58; N -0.60 -1.06 -3.35"}, "host_atoms_displaced_over_1_Å_at_the_start": {}, "rise_in_the_cell's_pressure_on_insertion_GPa": 2.81, "estimated_change_at_a_relaxed_volume_eV": {"solution_energy": -0.14, "barrier": -0.06}, "at_the_top": {"neighbours": {"N": {"count": 7, "shortest_Å": 2.22, "mean_Å": 2.61}, "Nb": {"count": 11, "shortest_Å": 2.76, "mean_Å": 3.34}}, "charge_e": 1.76, "volume_Å³": 13.2, "moment_μB": 0.0, "atoms_near": "N 1.96 -0.44 0.95; N 1.13 -0.29 -2.02; N -1.79 -0.86 -1.32; N -2.19 -0.06 1.34; Nb -2.47 1.10 -0.55; N 0.44 -2.73 -0.61; Nb 1.10 -2.24 1.43; N -1.35 2.46 0.69; Nb -0.71 -0.05 -2.93; Nb 2.87 -0.41 -0.88; N 1.90 2.35 -0.31; Nb 1.14 0.15 2.85; N -1.36 1.88 -2.11; Nb 0.70 2.78 1.35; Nb -3.07 -1.67 0.14; N -1.02 -2.80 1.93"}, "moving_most_across_the_top": "the guest", "at_the_end": {"neighbours": {"N": {"count": 6, "shortest_Å": 2.31, "mean_Å": 2.41}, "Nb": {"count": 11, "shortest_Å": 2.86, "mean_Å": 3.3}}, "charge_e": 1.81, "volume_Å³": 13.1, "moment_μB": 0.0}, "jump_Å": 3.25, "neighbours_left_behind": 10, "other_atoms_that_moved_over_1_Å": ["Nb 2.7", "N 1.8", "Nb 1.3"], "band": [[0.0, 0.0], [0.1, 0.21], [0.2, 0.5], [0.3, 1.43], [0.4, 1.32], [0.8, 1.18], [1.6, 1.61], [2.4, 1.92], [3.0, 1.76], [3.1, 1.78], [3.2, 1.5]], "other_bands'_tops_eV": ["2.00", "4.73 (unfinished)"], "moved_with_spin": false, "rise_in_the_cell's_pressure_from_start_to_top_GPa": 0.53}}, {"cell": 1, "solution_energy_eV": {"r²SCAN": 0.53, "PBEsol": 0.06, "RPBE": 0.65}, "barrier_eV": {"r²SCAN": 2.22, "PBEsol": 2.48, "RPBE": 2.08}, "top_over_the_element_eV": {"r²SCAN": 2.75, "PBEsol": 2.53, "RPBE": 2.73}, "end_over_start_eV": {"r²SCAN": -1.12, "PBEsol": -0.65, "RPBE": -1.03}, "log10_of_the_hop's_rate_per_s": {"100 °C": {"r²SCAN": -17.1, "PBEsol": -20.6, "RPBE": -15.2, "spread": 5.4}, "400 °C": {"r²SCAN": -3.5, "PBEsol": -5.4, "RPBE": -2.4, "spread": 3.0}}, "in_r²SCAN": {"start's_distance_from_the_void_Å": 0.8, "at_the_start": {"neighbours": {"N": {"count": 7, "shortest_Å": 2.19, "mean_Å": 2.42}, "Nb": {"count": 11, "shortest_Å": 2.85, "mean_Å": 3.16}}, "charge_e": 1.7, "volume_Å³": 11.4, "moment_μB": 0.0, "atoms_near": "N 1.99 -0.72 0.55; N -1.23 1.02 -1.50; N -0.04 1.73 1.60; N -0.18 -1.75 -1.60; N -2.17 -0.91 0.74; N 1.53 0.25 -2.00; Nb -0.66 -2.74 0.38; N -0.09 -1.62 2.34; Nb -1.40 0.29 2.48; Nb -2.26 -0.83 -1.61; Nb 1.79 0.49 2.40; Nb 2.04 -1.83 -1.30; Nb 0.59 2.20 -2.05; Nb -1.69 2.60 -0.12; Nb 2.99 0.85 -0.46; Nb 1.35 3.11 0.83; Nb 0.16 -0.51 -3.53"}, "host_atoms_displaced_over_1_Å_at_the_start": {}, "rise_in_the_cell's_pressure_on_insertion_GPa": 3.02, "estimated_change_at_a_relaxed_volume_eV": {"solution_energy": -0.17, "barrier": -0.21}, "at_the_top": {"neighbours": {"N": {"count": 5, "shortest_Å": 2.26, "mean_Å": 2.49}, "Nb": {"count": 12, "shortest_Å": 2.74, "mean_Å": 3.36}}, "charge_e": 1.59, "volume_Å³": 14.1, "moment_μB": 0.0, "atoms_near": "N 0.08 -2.13 -0.73; N 1.93 -1.02 1.15; N -1.54 1.96 0.42; N 1.64 1.97 0.20; N -1.49 -1.69 1.35; Nb 1.77 1.00 -1.83; Nb -0.31 1.96 2.05; Nb 0.60 -2.62 1.25; Nb -2.75 0.26 1.27; Nb -1.95 -2.36 -0.71; N 0.22 0.25 -3.17; Nb 0.56 -1.81 -2.65; Nb 3.16 0.63 0.99; Nb 0.08 3.34 -0.51; N -1.38 0.48 3.06; N 1.65 1.25 2.91"}, "moving_most_across_the_top": "the guest", "at_the_end": {"neighbours": {"N": {"count": 7, "shortest_Å": 2.28, "mean_Å": 2.4}, "Nb": {"count": 11, "shortest_Å": 2.94, "mean_Å": 3.18}}, "charge_e": 1.84, "volume_Å³": 11.6, "moment_μB": 0.0}, "jump_Å": 2.76, "neighbours_left_behind": 9, "other_atoms_that_moved_over_1_Å": ["Nb 2.9", "Nb 2.0"], "band": [[0.0, 0.0], [0.3, 0.18], [0.3, 0.19], [0.3, 0.32], [0.4, 0.77], [0.9, 1.84], [1.8, 2.38], [2.2, 1.59], [2.7, -0.02], [2.7, -0.16], [2.8, -1.08]], "other_bands'_tops_eV": ["1.96 (to no well)", "2.50 (unfinished)", "3.23 (unfinished)", "5.12 (unfinished)"], "moved_with_spin": false, "rise_in_the_cell's_pressure_from_start_to_top_GPa": 1.6}}, {"cell": 2, "doubts": ["Some of these results are doubtful; see the notes after them."], "solution_energy_eV": {"r²SCAN": -2.91, "PBEsol": -3.32, "RPBE": -2.54}, "barrier_eV": {"r²SCAN": 2.75, "PBEsol": 2.61, "RPBE": 2.59}, "top_over_the_element_eV": {"r²SCAN": -0.16, "PBEsol": -0.71, "RPBE": 0.05}, "end_over_start_eV": {"r²SCAN": 2.26, "PBEsol": 2.43, "RPBE": 2.03}, "log10_of_the_hop's_rate_per_s": {"100 °C": {"r²SCAN": -24.3, "PBEsol": -22.4, "RPBE": -22.1, "spread": 2.2}, "400 °C": {"r²SCAN": -7.5, "PBEsol": -6.4, "RPBE": -6.2, "spread": 1.3}}, "in_r²SCAN": {"start's_distance_from_the_void_Å": 0.2, "at_the_start": {"neighbours": {"N": {"count": 7, "shortest_Å": 2.33, "mean_Å": 2.49}, "Nb": {"count": 12, "shortest_Å": 2.98, "mean_Å": 3.39}}, "charge_e": 1.9, "volume_Å³": 12.6, "moment_μB": 0.0, "atoms_near": "N 1.51 -1.25 -1.26; N -1.98 0.74 1.03; N 1.69 -0.23 1.70; N -1.33 0.18 -2.02; N 0.79 2.27 0.44; N -1.22 -2.13 0.22; Nb -1.06 2.60 1.00; N 1.06 1.44 -2.40; Nb 0.35 -0.63 -3.00; Nb 0.07 -2.92 -1.13; Nb 2.66 -1.71 0.46; Nb 2.75 1.39 0.98; Nb -2.96 0.93 -0.93; Nb -2.88 -1.14 1.26; Nb 2.81 0.45 -1.81; Nb 0.80 -1.51 3.02; N -0.67 -0.29 3.48"}, "host_atoms_displaced_over_1_Å_at_the_start": {"Nb": 1}, "rise_in_the_cell's_pressure_on_insertion_GPa": 2.3, "estimated_change_at_a_relaxed_volume_eV": {"solution_energy": -0.09, "barrier": 0.01}, "at_the_top": {"neighbours": {"N": {"count": 7, "shortest_Å": 2.29, "mean_Å": 2.49}, "Nb": {"count": 11, "shortest_Å": 2.81, "mean_Å": 3.32}}, "charge_e": 1.83, "volume_Å³": 12.6, "moment_μB": 0.0, "atoms_near": "N 1.60 -1.16 -1.15; N -1.27 0.38 -1.89; N -1.84 0.80 1.16; N -1.18 -2.13 0.25; N 1.65 -0.10 1.85; N 0.95 2.44 0.49; Nb -0.41 2.06 1.87; N 1.13 1.58 -2.22; Nb 0.46 -0.46 -2.89; Nb 0.17 -2.83 -1.09; Nb 2.69 -1.61 0.64; Nb -2.99 1.00 -0.80; Nb -2.75 -1.06 1.38; Nb 2.90 0.53 -1.65; Nb 2.83 1.49 1.16; Nb 0.73 -1.39 3.16"}, "moving_most_across_the_top": "Nb, 2.8 Å from the guest", "at_the_end": {"neighbours": {"N": {"count": 6, "shortest_Å": 2.17, "mean_Å": 2.42}, "Nb": {"count": 9, "shortest_Å": 2.81, "mean_Å": 3.36}}, "charge_e": 1.93, "volume_Å³": 13.4, "moment_μB": 0.0}, "jump_Å": 2.13, "neighbours_left_behind": 8, "other_atoms_that_moved_over_1_Å": ["Nb 2.3", "Nb 1.3"], "band": [[0.0, 0.0], [0.0, -0.01], [0.1, 0.31], [0.2, 2.84], [0.3, 1.38], [0.4, 0.69], [0.5, 1.08], [0.6, 1.68], [0.7, 1.79], [1.5, 2.67], [2.1, 2.33]], "band's_warnings": ["neb_end_point"], "other_bands'_tops_eV": ["3.59", "3.59", "4.64 (unfinished)"], "moved_with_spin": false, "rise_in_the_cell's_pressure_from_start_to_top_GPa": -0.07}, "notes_on_the_results": {"doubts": ["The motion across the top is chiefly that of other atoms, so the barrier of the hopping atom's own step may differ."]}}, {"cell": 2, "took_the_site_of_a_host_atom": "Nb", "doubts": ["Some of these results are doubtful; see the notes after them."], "solution_energy_eV": {"r²SCAN": -1.74, "PBEsol": -2.06, "RPBE": -1.37}, "barrier_eV": {"r²SCAN": 2.88, "PBEsol": 3.18, "RPBE": 2.46}, "top_over_the_element_eV": {"r²SCAN": 1.14, "PBEsol": 1.12, "RPBE": 1.1}, "end_over_start_eV": {"r²SCAN": 2.62, "PBEsol": 2.66, "RPBE": 2.01}, "log10_of_the_hop's_rate_per_s": {"100 °C": {"r²SCAN": -25.9, "PBEsol": -30.1, "RPBE": -20.4, "spread": 9.7}, "400 °C": {"r²SCAN": -8.4, "PBEsol": -10.7, "RPBE": -5.3, "spread": 5.4}}, "host_settled_by_eV": {"r²SCAN": 1.23}, "in_r²SCAN": {"start's_distance_from_the_void_Å": 2.6, "at_the_start": {"neighbours": {"N": {"count": 6, "shortest_Å": 2.3, "mean_Å": 2.59}, "Nb": {"count": 11, "shortest_Å": 2.89, "mean_Å": 3.31}}, "charge_e": 1.72, "volume_Å³": 13.9, "moment_μB": 0.0, "atoms_near": "N -1.67 0.48 1.51; N -1.38 -1.54 -1.02; N 1.56 1.74 -0.45; N -1.28 2.04 -0.89; Nb -2.84 0.36 -0.42; N 1.39 -0.01 2.66; N -0.45 -1.95 2.26; Nb -0.75 -2.94 0.42; Nb 0.44 2.22 -2.18; Nb -0.26 1.55 2.73; Nb 2.55 1.24 1.36; Nb 2.82 0.41 -1.54; Nb 2.33 -1.65 1.61; Nb 0.22 3.27 0.37; N 1.35 -3.11 0.37; Nb -1.99 -0.37 -2.90; N 2.00 -1.20 -2.68"}, "host_atoms_displaced_over_1_Å_at_the_start": {"N": 2, "Nb": 1}, "rise_in_the_cell's_pressure_on_insertion_GPa": 1.48, "estimated_change_at_a_relaxed_volume_eV": {"solution_energy": 0.09, "barrier": -0.07}, "at_the_top": {"neighbours": {"N": {"count": 5, "shortest_Å": 2.18, "mean_Å": 2.37}, "Nb": {"count": 11, "shortest_Å": 2.96, "mean_Å": 3.5}}, "charge_e": 1.95, "volume_Å³": 14.0, "moment_μB": 0.0, "atoms_near": "N -0.88 -1.03 1.71; N -1.15 0.45 -1.85; N -1.59 1.56 0.91; N 1.32 0.97 1.87; N 1.57 -1.98 -0.24; Nb 2.69 -0.58 1.09; Nb -2.38 1.96 -1.06; Nb -2.72 -0.79 -1.65; Nb -0.18 2.59 2.07; N 1.59 2.72 -1.12; Nb 0.70 -0.52 3.26; Nb -2.11 0.26 2.67; Nb 2.58 2.20 0.65"}, "moving_most_across_the_top": "Nb, 3.3 Å from the guest", "at_the_end": {"neighbours": {"N": {"count": 5, "shortest_Å": 2.2, "mean_Å": 2.38}, "Nb": {"count": 12, "shortest_Å": 3.07, "mean_Å": 3.49}}, "charge_e": 1.91, "volume_Å³": 13.9, "moment_μB": 0.0}, "jump_Å": 2.45, "neighbours_left_behind": 10, "other_atoms_that_moved_over_1_Å": ["Nb 3.2", "N 1.3", "Nb 1.2"], "band": [[0.0, 0.0], [0.5, 0.41], [0.6, 0.8], [0.8, 1.56], [1.0, 2.39], [1.2, 2.83], [1.5, 2.61], [2.1, 2.38], [2.4, 2.24], [2.4, 2.2], [2.5, 2.52]], "band's_warnings": ["neb_end_point"], "other_bands'_tops_eV": ["3.33", "2.88 (to no well)"], "moved_with_spin": false, "rise_in_the_cell's_pressure_from_start_to_top_GPa": 3.18}, "notes_on_the_results": {"doubts": ["The host settled by 1.2 eV around this guest, so its cell is no longer quite the one that other guests met."]}}, {"cell": 3, "doubts": ["Some of these results are doubtful; see the notes after them."], "solution_energy_eV": {"r²SCAN": -2.11, "PBEsol": -2.55, "RPBE": -1.55}, "barrier_eV": {"r²SCAN": 2.84, "PBEsol": 2.74, "RPBE": 2.29}, "top_over_the_element_eV": {"r²SCAN": 0.73, "PBEsol": 0.19, "RPBE": 0.74}, "end_over_start_eV": {"r²SCAN": 2.36, "PBEsol": 2.36, "RPBE": 1.97}, "log10_of_the_hop's_rate_per_s": {"100 °C": {"r²SCAN": -25.4, "PBEsol": -24.1, "RPBE": -18.1, "spread": 7.3}, "400 °C": {"r²SCAN": -8.1, "PBEsol": -7.3, "RPBE": -4.0, "spread": 4.1}}, "in_r²SCAN": {"start's_distance_from_the_void_Å": 0.9, "at_the_start": {"neighbours": {"N": {"count": 6, "shortest_Å": 2.32, "mean_Å": 2.51}, "Nb": {"count": 12, "shortest_Å": 3.18, "mean_Å": 3.48}}, "charge_e": 1.99, "volume_Å³": 14.0, "moment_μB": 0.0, "atoms_near": "N 1.14 -1.74 -1.02; N -0.29 0.30 2.31; N -1.68 1.68 -0.29; N 1.25 2.02 0.36; N -1.55 -1.31 -1.70; N -2.81 -0.42 0.76; N 1.53 -2.18 1.67; Nb -2.12 1.51 1.83; Nb -0.36 3.21 -0.06; Nb 2.81 -1.62 0.05; Nb -3.12 0.16 -1.21; Nb 0.73 2.16 2.49; Nb 3.15 1.19 0.90; N -1.16 -2.92 1.53; Nb 1.91 -0.60 2.95"}, "host_atoms_displaced_over_1_Å_at_the_start": {"N": 4, "Nb": 4}, "rise_in_the_cell's_pressure_on_insertion_GPa": -0.05, "estimated_change_at_a_relaxed_volume_eV": {"solution_energy": 0.0, "barrier": -0.1}, "at_the_top": {"neighbours": {"N": {"count": 4, "shortest_Å": 2.26, "mean_Å": 2.4}, "Nb": {"count": 10, "shortest_Å": 3.12, "mean_Å": 3.38}}, "charge_e": 1.79, "volume_Å³": 15.1, "moment_μB": 0.0, "atoms_near": "N 0.17 1.45 1.72; N -0.04 -2.27 0.50; N 1.77 0.24 -1.63; N -0.91 2.34 -0.64; Nb 1.25 2.44 -1.49; Nb 2.09 0.59 2.24; Nb 0.65 -0.76 -3.01; Nb -2.17 -0.88 -2.25; N 2.57 1.96 0.40; Nb -1.51 2.55 1.41; Nb 1.69 -2.36 1.58; Nb -1.13 -3.10 -0.86; N 3.20 -0.88 1.18; Nb -1.89 1.95 -2.26"}, "moving_most_across_the_top": "N, 4.8 Å from the guest", "at_the_end": {"neighbours": {"N": {"count": 5, "shortest_Å": 2.29, "mean_Å": 2.48}, "Nb": {"count": 10, "shortest_Å": 3.03, "mean_Å": 3.37}}, "charge_e": 1.82, "volume_Å³": 15.0, "moment_μB": 0.0}, "jump_Å": 2.37, "neighbours_left_behind": 11, "other_atoms_that_moved_over_1_Å": ["N 1.6", "Nb 1.4"], "band": [[0.0, 0.0], [0.1, 0.09], [0.4, 0.23], [0.8, 0.55], [1.1, 1.2], [1.5, 1.65], [1.8, 2.09], [1.8, 2.75], [1.9, 2.67], [2.1, 2.57], [2.4, 2.25]], "other_bands'_tops_eV": ["3.52 (unfinished)"], "moved_with_spin": false, "rise_in_the_cell's_pressure_from_start_to_top_GPa": 2.3}, "notes_on_the_results": {"doubts": ["The motion across the top is chiefly that of other atoms, so the barrier of the hopping atom's own step may differ."]}}, {"cell": 3, "solution_energy_eV": {"r²SCAN": -1.27, "PBEsol": -1.44, "RPBE": -0.98}, "barrier_eV": {"r²SCAN": 4.11, "PBEsol": 4.06, "RPBE": 3.75}, "top_over_the_element_eV": {"r²SCAN": 2.84, "PBEsol": 2.62, "RPBE": 2.77}, "end_over_start_eV": {"r²SCAN": 0.37, "PBEsol": 0.22, "RPBE": 0.22}, "log10_of_the_hop's_rate_per_s": {"100 °C": {"r²SCAN": -42.7, "PBEsol": -42.0, "RPBE": -37.7, "spread": 5.0}, "400 °C": {"r²SCAN": -17.6, "PBEsol": -17.3, "RPBE": -14.9, "spread": 2.7}}, "in_r²SCAN": {"start's_distance_from_the_void_Å": 3.8, "at_the_start": {"neighbours": {"N": {"count": 6, "shortest_Å": 2.33, "mean_Å": 2.43}, "Nb": {"count": 11, "shortest_Å": 3.15, "mean_Å": 3.3}}, "charge_e": 1.88, "volume_Å³": 13.3, "moment_μB": 0.0, "atoms_near": "N -0.21 -1.87 -1.37; N -1.40 -1.34 1.29; N 1.57 -0.75 1.56; N -1.76 1.55 0.72; N -1.31 0.83 -1.91; N 1.50 1.89 1.21; Nb 0.51 1.21 -2.86; Nb -1.19 2.81 -0.86; Nb -0.22 2.30 2.18; Nb 0.02 -0.94 3.13; Nb 1.39 -2.76 1.16; Nb -2.40 0.28 2.27; Nb 3.13 0.61 0.94; Nb -1.39 -3.04 0.04; Nb -3.15 0.81 -0.82; Nb -1.43 -1.20 -2.87; Nb 1.60 3.01 -0.46"}, "host_atoms_displaced_over_1_Å_at_the_start": {"N": 4, "Nb": 2}, "rise_in_the_cell's_pressure_on_insertion_GPa": 2.74, "estimated_change_at_a_relaxed_volume_eV": {"solution_energy": -0.14, "barrier": -0.17}, "at_the_top": {"neighbours": {"N": {"count": 5, "shortest_Å": 2.15, "mean_Å": 2.25}, "Nb": {"count": 9, "shortest_Å": 2.75, "mean_Å": 3.2}}, "charge_e": 1.74, "volume_Å³": 13.0, "moment_μB": 0.0, "atoms_near": "N -0.49 -1.18 -1.73; N 1.20 1.25 1.31; N -1.58 1.56 -0.20; N 1.15 -1.62 1.06; N 2.10 -0.31 -1.14; Nb -1.98 0.37 -1.88; Nb 1.33 -2.33 -0.92; Nb -0.80 2.12 1.81; Nb 0.33 -0.70 2.80; Nb 2.83 -0.07 0.96; Nb 1.06 -0.49 -3.09; Nb 1.50 3.03 0.16; N 1.49 2.52 -1.82"}, "moving_most_across_the_top": "the guest", "at_the_end": {"neighbours": {"N": {"count": 7, "shortest_Å": 2.22, "mean_Å": 2.4}, "Nb": {"count": 9, "shortest_Å": 2.91, "mean_Å": 3.2}}, "charge_e": 1.9, "volume_Å³": 11.8, "moment_μB": 0.0}, "jump_Å": 4.73, "neighbours_left_behind": 15, "other_atoms_that_moved_over_1_Å": ["Nb 2.3", "N 1.4", "Nb 1.3", "N 1.1"], "band": [[0.0, 0.0], [0.1, 0.33], [0.1, 0.18], [0.1, 0.97], [0.2, 0.55], [0.8, 0.78], [1.8, 1.15], [3.4, 4.23], [4.3, 3.21], [4.7, 1.79], [4.7, 0.43]], "other_bands'_tops_eV": ["2.82 (to no well)", "6.78 (unfinished)"], "moved_with_spin": false, "rise_in_the_cell's_pressure_from_start_to_top_GPa": 1.39}}], "run_times": ["a search for paths on the learned potential PET-MAD-S 1.6 (113 atoms): 5,052 s on 16 vCPUs (Intel Xeon).", "r²SCAN relaxations and elastic bands in our DFT code, for a guest in a void, 13 runs (113 atoms): 25 to 101 s each on one H100.", "searches for saddles and their ends with a learned potential, and not DFT, 6 runs (113 atoms): 8 to 88 s each on one shared H100.", "searches for lower electronic states, and single points in r²SCAN, PBEsol and RPBE, in our DFT code, 7 runs (112 to 113 atoms): 31 to 91 s each on one H100.", "a search for paths on the learned potential PET-MAD-S 1.6 (113 atoms): 1,543 s on 4 vCPUs (Intel Xeon).", "r²SCAN relaxation of an element's crystal in our DFT code (2 atoms): 22 s on 8 vCPUs (AMD EPYC).", "PBEsol relaxation of an element's crystal in our DFT code (2 atoms): 14 s on 8 vCPUs (AMD EPYC).", "RPBE relaxation of an element's crystal in our DFT code (2 atoms): 13 s on 8 vCPUs (AMD EPYC).", "searches for lower electronic states, and single points in r²SCAN, PBEsol and RPBE, in our DFT code, 3 runs (112 atoms): 28 to 33 s each on one H200."]}